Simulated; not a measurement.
{"material": "amorphous Ta₀.₉Sr₀.₁O₂.₃₅ on 4H-SiC", "family": "amorphous insulators on GaN and silicon carbide", "design": {"channel": "4H-SiC", "host": "Ta", "guest": "Sr", "share": 0.1, "nitrogen": 0}, "what": "band alignment of amorphous Ta₀.₉Sr₀.₁O₂.₃₅ on 4H-SiC(0001)", "method": "The line-up is the mean of 10 stacks in r²SCAN, and the insulator's edges are the median of 6 vibrating cells in dielectric-dependent PBE0. All were quenched with the learned potential PET-MAD. The channel's edges are HSE06's, with spin–orbit coupling. The code is our DFT code, but for the channel's lattice and spin–orbit shift and the permittivity, which are VASP's. The interfaces are abrupt, with no interlayer. A stack has a gap if r²SCAN gives it over 0.3 eV at its one k-point. The others are averaged in, and the barriers are unsound if they are the majority. The optical permittivity is from r²SCAN in VASP.", "check_against_measurements": {"summary": "Barriers for holes were compared with 18 photoemission values from three groups, mostly of simple oxides on GaN. A change of insulator within one group's values was 0.63 eV off, against 1.03 eV for predicting no change, but among the metal oxides alone it was hardly better than predicting no change. Barriers for electrons failed the same check (1.6 eV off, no better than no change), and oxynitrides, the interface's own dipole and the other properties are unchecked.", "properties": {"barrier for holes": {"bar": "missed, with an error in a change of 0.63 eV, where 0.5 was allowed and predicting no change gives 1.03", "least_change_taken_as_resolved": "0.65 eV"}}, "failed": {"barrier for electrons": "an error in a change of 1.63 eV, against a bar of 0.50 and 1.60 for predicting no change"}}, "known_limit": "Against 12 measured cases on GaN and SiC, ten of this method's conduction edges were within about 0.8 eV, as often high as low. MgO's was about 3 eV too low, and that of an oxide of Al and Ti 1.5 eV too high. So a change in the barrier for electrons between insulators was no better than predicting none.", "caveats": ["By our own rule, a cell is partly crystallised if its cations' strongest Bragg peak is over half a perfect crystal's. Glassy ones have 0.15 to 0.4 of it, and some lie between.", "The hybrid's gaps of these glasses can miss those of real films by about 2 eV either way. Silica's is 9.9 eV against a measured 8.9 (Afanas'ev and Stesmans, 2000), and MgO's barriers on GaN are 2.3 eV for holes and 0.1 for electrons, against a measured 1.2 and 2.8 (Supardan and colleagues, 2019)."], "percent_of_stacks_with_a_gap": 100.0, "channel_gap_ev": 3.137, "values": {"electron_barrier_ev": 0.249, "hole_barrier_ev": 2.347, "insulator_gap_ev": 5.734, "density_g_cm3": 6.821, "optical_permittivity": 3.843}, "standard_errors_of_sampling": {"electron_barrier_ev": 0.118, "hole_barrier_ev": 0.133, "insulator_gap_ev": 0.065, "density_g_cm3": 0.114, "optical_permittivity": 0.103}, "partly_crystallised_but_counted_with_the_rest": {"stacks": "0 of 10", "cells_of_the_glass": "0 of 6"}, "definitions": "The barrier for holes is the channel's valence edge less the insulator's, and that for electrons is the insulator's conduction edge less the channel's. By our own rule, the glass's valence edge passes over one filled level for every 20 anions, which in oxides usually puts it 0.2 to 0.7 eV under the highest, and with nitrogen can put it further. Its conduction edge passes over up to as many empty levels that are spread over fewer than ten atoms.", "run_times": ["r²SCAN and HSE06 on the channel's crystal in our DFT code (8 atoms): 8 s on 16 vCPUs (Intel Xeon).", "melt, quench and vibrations of the glass with PET-MAD, 6 runs (97 atoms): 2,061 to 2,220 s each on 4 vCPUs (AMD EPYC).", "r²SCAN relaxation of the glass in our DFT code, 6 runs (97 atoms): 237 to 556 s each on 16 vCPUs (AMD EPYC, Intel Xeon).", "levels of the glass in our DFT code, once with HSE06 and twice with dielectric-dependent PBE0, 6 runs (97 atoms): 220 to 418 s each on 16 vCPUs (AMD EPYC, Intel Xeon).", "melt and quench of the insulator on the channel with PET-MAD, 10 runs (277 atoms): 1,238 to 3,341 s each on 16 vCPUs (AMD EPYC).", "r²SCAN relaxation of the stack in our DFT code, 10 runs (373 atoms): 263 to 533 s each on 16 vCPUs (AMD EPYC, Intel Xeon)."]}